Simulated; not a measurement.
{"formula": "TmMn6Sn6", "space_group": "P6/mmm", "property": "altermagnetism and spin splitting", "method": {"name": "r²SCAN", "program": "our DFT code", "known_error": "Its classing of a given order agreed with a second analysis for all 137 antiferromagnets in our tests, so it is as sure as the calculated order and structure."}, "notes": ["The class leaves out the moments of the 4f electrons that are held in the core, and so holds only while those have no order of their own.", "The values leave out spin–orbit coupling.", "The remaining notes are on the crystal's structure and ground state.", "Tm is calculated as trivalent, with its 4f electrons held in the core, so their moment and levels are left out. Its PAW file is pslibrary's, regenerated with an added f projector that was set by agreement with VASP.", "The ground state's values with spin–orbit coupling are our DFT code's without it, plus the changes that VASP finds in r²SCAN, since our DFT code can't add it with our PAW files that hold 4f electrons in the core.", "r²SCAN can give a metal moments that are too large, or that the real one lacks, and can choose the wrong order.", "r²SCAN's large moments on Mn made several metals' volumes over 5% too large in our tests."], "caution": "The crystal's structure or ground state is in some doubt; see the notes after the results.", "values": {"is_altermagnet_without_4f_moments": false, "largest_spin_moment_within_a_sphere_without_4f_moments_μB": 3.62, "best_other_order_less_best_altermagnet_meV_per_magnetic_atom": -86}, "structure": {"cell": {"a": 5.624, "c": 9.071}, "sites": [["Tm", "1a", 0, 0, 0], ["Mn", "6i", 0.5, 0, 0.2467], ["Sn", "2c", "1/3", "2/3", 0], ["Sn", "2d", "1/3", "2/3", 0.5], ["Sn", "2e", 0, 0, 0.3372]], "relaxed_in": "r²SCAN", "starting_structure": "a calculated one from the Materials Project"}, "ground_state": {"method": "r²SCAN", "program": "our DFT code", "energy_above_hull_meV_per_atom": 0, "magnetic_order_without_4f_moments": "antiferromagnetic"}, "notes_on_the_results": {"notes": ["In the calculated order, spins are opposed in 1/3 of the Mn–Mn pairs at 2.81 Å. The real crystal's pattern can be another.", "It isn't an altermagnet, since a translation takes one spin's atoms to the other's, which makes the two spins' bands the same at every k-point. Of the orders that were searched, the best altermagnet lies 86 meV per Mn higher. That compares the best order of each sort on the structure and k-points of the search's rougher runs, and so leaves out what each gains by relaxing.", "The remaining notes are on the crystal's structure and ground state.", "In its magnetic order, a distortion strains the crystal by up to 0.5% and shifts atoms by up to 0.03 Å, which is averaged out in the structure that is given."]}}